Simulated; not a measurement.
{"formula": "Li2CdSiO4", "space_group": "Pmn2_1", "property": "elastic stiffness", "method": {"name": "r²SCAN, from the stresses under strains of about 1% with the atoms relaxed, at 0 K", "program": "dft", "known_error": "In our tests of r²SCAN on semiconductors and insulators without moments, the bulk modulus was typically 6% from the measured one (167 crystals), and the shear modulus 4%, mostly too high (57)."}, "notes": ["The constants are the independent ones, in Voigt's notation, with x along a and y in the plane of a and b.", "The first three moduli are a polycrystal's, as Hill's means of Reuss's and Voigt's bounds, and they give the sound speeds and the Debye temperature. The hydrostatic bulk modulus is a single crystal's, in the limit of zero pressure. The minimum conductivity is Cahill's estimate of what vibrations alone would carry in the same solid fully disordered, at high temperature, and isn't the crystal's.", "An elastically stable crystal can still have unstable vibrations.", "The remaining notes are on the crystal's structure and ground state.", "The gap in r²SCAN is typically 20 to 30% too narrow, by our tests."], "structure": {"cell": {"a": 6.505, "b": 5.323, "c": 5.043}, "sites": [["Li", "4b", 0.2495, 0.1703, 0], ["Cd", "2a", 0, 0.3226, 0.4962], ["Si", "2a", 0, 0.6871, 0.0071], ["O", "2a", 0, 0.3854, 0.9329], ["O", "2a", 0, 0.7112, 0.3305], ["O", "4b", 0.2024, 0.8272, 0.8831]], "relaxed_in": "r²SCAN", "starting_structure": "a calculated one from the Materials Cloud three-dimensional crystals database, as copied in the data set Massive Atomic Diversity"}, "values": {"bulk_modulus_GPa": 89.9, "shear_modulus_GPa": 42.7, "young_modulus_GPa": 111, "poisson_ratio": 0.29, "elastically_stable": true, "elastic_constants_GPa": {"C11": 201, "C12": 81.0, "C13": 79.4, "C22": 112, "C23": 37.2, "C33": 160, "C44": 29.8, "C55": 49.3, "C66": 52.1}, "density_g_per_cm3": 4.15, "hydrostatic_bulk_modulus_GPa": 83.5, "bulk_modulus_bounds_GPa": [83.5, 96.4], "shear_modulus_bounds_GPa": [40.9, 44.6], "universal_anisotropy_index": 0.6, "bulk_over_shear_modulus": 2.1, "young_moduli_along_x_y_z_GPa": [124, 78.9, 128], "linear_compressibilities_along_x_y_z_per_TPa": [0.31, 7.25, 4.42], "longitudinal_sound_speed_km_per_s": 5.95, "transverse_sound_speed_km_per_s": 3.21, "mean_sound_speed_km_per_s": 3.58, "debye_temperature_K": 481, "minimum_lattice_thermal_conductivity_W_per_m_K": 1.4}, "ground_state": {"method": "r²SCAN", "program": "dft", "energy_above_hull_meV_per_atom": 0, "magnetic_order": "none"}, "run_times": {"this_property": ["r²SCAN relaxation in a fixed cell for the elastic constants, 7 runs (16 atoms, 96 k-points): from 10 s (3 steps) to 18 s (5 steps) on 16 vCPUs (AMD EPYC), summing to 1.7 min."]}}